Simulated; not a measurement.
{"formula": "ScCrV2O6", "space_group": "P1", "property": "effective masses", "method": {"name": "r²SCAN+U without spin–orbit coupling or phonons, as the bare bands' conductivity masses, averaged over each edge's carriers at 300 K", "program": "The DFT code and BoltzTraP2 26.3.1"}, "notes": ["A carrier's mass is the harmonic mean over directions.", "The distance to the next band is the least at one k-point, among the states within 0.1 eV of the edge.", "The moments are held in their order, which a real crystal may have lost at 300 K. Another order, even of nearly the same energy, can halve or double a heavy mass.", "Values are capped at 50 mₑ. A heavier mass is only rough, and the interpolation's noise can make it far too light.", "These masses can depend strongly on the U, and with the same U two codes differed by a quarter in one of our tests. Real carriers in such a crystal may hop as small polarons, which are left out.", "The remaining notes are on the crystal's structure and ground state.", "In our tests on oxides, the gap in r²SCAN with a U missed measured ones by 0.5 eV on average, and was about as often too wide as too narrow.", "r²SCAN+U can choose the wrong magnetic order, or give one to a crystal that really has none.", "With a U, an order of the d orbitals can distort a crystal far more than it really does."], "caution": "Some of these results are doubtful; see the notes after them.", "structure": {"cell": {"a": 5.076, "b": 5.089, "c": 5.47, "alpha": 90.7, "beta": 117.23, "gamma": 119.34}, "sites": [["Sc", "1a", 0, 0, 0], ["Cr", "1a", 0.9767, 0.4901, 0.4682], ["V", "1a", 0.5745, 0.2934, 0.8683], ["V", "1a", 0.5851, 0.7991, 0.3888], ["O", "1a", 0.0801, 0.891, 0.6669], ["O", "1a", 0.0946, 0.6878, 0.1859], ["O", "1a", 0.4634, 0.575, 0.6787], ["O", "1a", 0.4947, 0.4118, 0.1834], ["O", "1a", 0.7668, 0.0966, 0.1741], ["O", "1a", 0.7726, 0.1966, 0.6693]], "relaxed_in": "r²SCAN+U (U = 1 eV on Cr and 1 eV on V)", "starting_structure": "a calculated one from the Alexandria database"}, "values": {"electron_mass_mₑ": 37, "electron_masses_by_direction_mₑ": {"at 20° from c": 23, "at 13° from [110]": 38, "at 16° from [1−11]": "over 50"}, "electron_density_of_states_mass_mₑ": 17, "effective_density_of_conduction_states_at_300_K_per_cm3": 1.7e+21, "distance_to_the_next_conduction_band_of_its_spin_eV": 0.01, "hole_mass_mₑ": 32, "hole_masses_by_direction_mₑ": {"at 12° from [110]": 20, "at 16° from the normal to the ab plane": 28, "at 12° from [1−10]": "over 50"}, "hole_density_of_states_mass_mₑ": 24, "effective_density_of_valence_states_at_300_K_per_cm3": 2.9e+21, "distance_to_the_next_valence_band_of_its_spin_eV": 0.06}, "ground_state": {"method": "r²SCAN+U", "program": "dft", "energy_above_hull_meV_per_atom": 34, "magnetic_order": "antiferromagnetic"}, "notes_on_the_results": {"notes": ["Electrons: 22.6 mₑ at 20° from c, 37.8 at 13° from [110] and 90 at 16° from [1−11], with a harmonic mean of 36.6. Their density-of-states mass, with all bands and valleys, is 16.8 mₑ. At the edge's own wavevector, the next band of its spin lies 0.32 eV higher. Among the states within 0.1 eV of the edge, that vertical distance falls to about 0.01 eV.", "Holes: 19.5 mₑ at 12° from [110], 27.7 at 16° from the normal to the ab plane and 130 at 12° from [1−10], with a harmonic mean of 31.6. Their density-of-states mass, with all bands and valleys, is 24.0 mₑ. At the edge's own wavevector, the next band of its spin lies 0.24 eV lower. Among the states within 0.1 eV of the edge, that vertical distance falls to about 0.06 eV.", "The gap of these bands, 1.38 eV, is well under HSE06's, 2.80, but HSE06 can overstate the gaps of such compounds, so either may be the nearer.", "The magnetic cell is twice as large as the crystal's primitive cell. That folds the bands, so the next band can be the same one, brought from another wavevector.", "The remaining notes are on the crystal's structure and ground state.", "The crystal's relaxation began in space group R3 with 10 atoms in the primitive cell, and didn't keep that symmetry.", "Against the structure on which the magnetic orders were first compared, the lowest one's relaxation strains the crystal by up to 1.2% and shifts atoms by up to 0.06 Å."], "on_the_method": {"known_error": "We have no test on magnets or on bands as narrow as its electrons' and holes', whose masses depend strongly on the functional and the U, and whose real carriers often hop as small polarons."}}, "run_times": {"this_property": ["r²SCAN+U single point with band energies, 5 runs (20 atoms, 256 k-points, spin-polarised): from 38 s (bands at 1 k-point) to 2.0 min (bands at 320 k-points) on 16 vCPUs (AMD EPYC), summing to 7.3 min.", "BoltzTraP2, band interpolation and Boltzmann transport (20 atoms, 12 bands, 278 irreducible k-points): 7 s on 4 vCPUs (AMD EPYC).", "Together these used 1.9 vCPU-hours."]}}